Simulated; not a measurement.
{"film": "amorphous In–Sn oxide (In:Sn = 9:1)", "defect": "one H in an oxygen vacancy", "series": "Single H atoms in oxygen vacancies in amorphous In–Sn oxide (In:Sn = 9:1), from site to site", "method": "Plane-wave PAW DFT in our DFT code, at the one k-point (¼, ¼, ¼) and at the film's own fixed lattice. r²SCAN found the structures, with the middle of a smooth cutoff at 330 eV in the searches and then at 540 eV. HSE06, DD-PBE0 and HISS are single points at those structures, at 510 eV. DD-PBE0 has 1/ε∞ = 0.242 of exact exchange, by the film's calculated ε∞, and HISS is a double range-separated hybrid. An even number of electrons was relaxed without spin, and then tested for a lower magnetic state in r²SCAN, but in the hybrids only at saddles with a narrow gap. \"HSE06, relaxed\" is no single point, but has each structure converged again in HSE06. At each charge DFT relaxed starting structures about the site, and for a full shell that stayed there a learned potential proposed more. The lowest form at the site was taken, which needn't be the lowest in the cell. Where hops were searched, it then settled, step by step, into any lower minimum that it reaches with its electrons kept, either over less than 0.2 eV or, if that minimum is no hop away, by a way no higher than its lowest hop. Values are for the settled form unless they say otherwise. Only forms with the H on metal were searched, and a hydroxyl beside trapped electrons may lie lower, as one did by 1.1 eV in r²SCAN in a cell of amorphous SnO₂. Further electrons count as the defect's if a metal within 4.2 Å of the H has a good share of them, so their trap may be a new bond beside it. Some starts at −1 moved metals, an O or the H by 1 to 3 Å to make room for one, and how fast such a form arises is unknown. The learned potential followed up only the first round of those starts, and only where that gave a new or lower form. A formation energy has the Fermi level at the conduction edge, counts O from ½O₂ and H from ½H₂ at rest, and has Kumagai and Oba's correction for a charge's images. A level (q/q′) is the Fermi level at which those charges tie. Levels are counted from the same method's conduction edge in the perfect cell, with its atoms at rest, so a negative one is in the gap and a positive one in the band. That edge is at Γ, from a 2×2×2 mesh. Electrons that spread over more than a quarter of the atoms are the band's, and give no value. Atoms' shares and charges, lengths and harmonic wavenumbers are r²SCAN's. A free energy adds the ideal gas and three modes for each atom that comes or goes, and no other change in the film's vibrations or edges. To see whether the glass itself had relaxed, each full shell's form was undone, with any missing O put back in the best of up to 25 holes. A form one hop away wasn't, and may include such a gain. It's the end of one of the lowest few hops, and others may end lower. A metal counts as bonded to O and to H within 2.65 and 2.45 Å for In and 2.6 and 2.35 Å for Sn. A bond to O is broken or made if it passes that by 0.15 Å on both sides. Coordinates are in Å from the O, the vacant site, the H or the middle of two H.", "film's_making": "The film is modelled by 6 cubic and periodic cells of 153 atoms, with no surface and no hydrogen of their own. They're fully oxidised (In at +3, Sn at +4), so no cation dopes them, and they have no carriers. A learned potential cooled each from a melt, at 30 K/ps from 1,900 to 700 K, at no pressure. Its cations began mixed at random, and cells so small can't show whether they would separate. 6 more of this film's cells were dropped for beginning to crystallise. r²SCAN relaxed the cells to zero pressure, though a cube keeps a shear stress, mostly of 1 to 2 GPa, and aged them: it put a vacancy (neutral, and +2) or a proton at each O, or a hydride beside each metal atom, relaxed, undid that and relaxed again, and kept forms that were over 0.04 eV lower with no O–O or metal–metal bond. A wider search can still find lower ones. A sputtered or ALD film isn't made so, and its structure may differ.", "known_errors": "A random sample of defects was repeated, across some tens of amorphous oxides of In or Sn with various other cations. At the same structures, 34 r²SCAN levels differed in VASP by 0.03 eV, and 70 formation energies by 0.05 (root mean squares; 2 and 4% of the gap). From each method's conduction edge, 136 levels lay on average 0.53 eV higher in r²SCAN than in the RPA with G₀W₀'s edge, and 0.38 higher in HSE06 (20 and 14% of G₀W₀'s gap). DD-PBE0's and HISS's differed from the RPA's by 2 and 4% of it (root mean squares), though their gaps are 19 and 23% wider. None of those was a one-electron level, or that of a hydroxyl's own search. The following tests are of the same methods in amorphous In–Ga–Zn oxides, and not in this film. At 34 sites r²SCAN's search was repeated with twice the effort and another seed. Of their 60 forms, 49 kept their energy within 0.05 eV. Seven came out lower, by up to 0.4 eV (about 30% of r²SCAN's gap), and four higher, by up to 0.75. Forms in five compositions were relaxed again in cells eight times as large, in r²SCAN at the lower cutoff and with no new search. Some bare vacancies then gave their electrons to the band, and fell by 0.4 to 1.5 eV (30% of r²SCAN's gap or more), so the small cell can hold forms that a film wouldn't. They were all three neutral ones whose filled level lay within 0.3 eV of the conduction edge, three of 13 from there to 0.7, and seven of nine at +1 within 0.6, but none of 13 deeper forms. With electrons kept at the defect, 39 levels moved by 0.05 eV (root mean square; 4% of that gap), and 81 formation energies by 0.06, but 20 others, in which more than five atoms move over 0.5 Å, by 0.18 (15%). Those tests were made before starts that rearrange the film were added at −1. With about twice the starts, that form's energy then stayed within 0.05 eV at 11 of 16 sites, fell at two, by up to 0.7 eV (about half of r²SCAN's gap), and rose at three, by up to 0.5. In cells eight times as large, 20 forms with two electrons trapped beside one H were relaxed again too. Five of the nine whose filled level lay over r²SCAN's conduction edge or within 0.3 eV of it gave them to the band, but none of 11 deeper ones. With their electrons kept, their levels moved by 0.05 eV (root mean square; 3% of r²SCAN's gap).", "lab_check": "Nothing that this method gives for defects in this film has been checked against measurements. Against six measured amorphous oxides with Sn or Mg, HSE06's gaps were on average 31% too narrow, and HISS's and DD-PBE0's 12 and 15% off (root mean squares). What follows is of the same method in oxides of In, Ga and Zn alone. We found no measured thermodynamic level or formation energy of this defect in an amorphous film, so those and their trends with composition are unchecked. In crystalline ZnO, r²SCAN makes H on an O site a shallow donor, as is observed. Five of hydrogen's harmonic wavenumbers in crystalline ZnO and In₂O₃ were 5.3% from measured ones in r²SCAN (root mean square, with the stretches' anharmonicity taken out), which just misses our bar of 5%. This defect's two were 8% low and 5% high. HSE06's gap of amorphous InGaZnO₄ is 21% under measured ones, and DD-PBE0's and HISS's are 8 to 9% over.", "cell": {"atoms": "In54 Sn6 O93", "side_Å": 12.64, "film's_density_g/cm³": 6.94}, "site": "cell 6, site 117 (In3Sn), an O that was chosen at random, apart from its cell's others", "that_O_in_the_perfect_film": {"its_metals_(and_how_many_O_each_has)": "Sn at 2.09 Å (6 O), In at 2.21 Å (6 O), In at 2.24 Å (6 O), In at 2.37 Å (6 O)", "Bader_charge_e": -1.29, "electron's_potential_energy_over_the_mean_at_O_eV": -0.49, "atoms_within_3.5_Å_xyz": "O 0.00 0.00 0.00; Sn -0.80 -1.93 -0.14; In 2.14 -0.27 -0.45; In -1.18 0.78 -1.73; In 0.26 2.21 0.80; O 1.13 -2.25 -0.98; O -1.21 -1.39 -2.04; O 0.30 2.43 -1.41; O -1.82 2.25 0.43; O 2.30 1.80 0.24; O -2.69 -1.60 0.49; O -1.51 0.08 2.82; O -0.10 -3.19 1.26"}, "cell's_gap_eV": {"r²SCAN": 0.89, "HSE06": 1.84, "DD-PBE0": 2.45, "HISS": 2.77, "HSE06, relaxed": 1.92}, "calculated_static_permittivity_in_the_correction": 17.5, "charges": [{"charge": "+1", "starting_structures": "28", "hydrogen_is": "a hydroxyl", "hydrogen": [{"nearest_O_Å": 0.976, "next_O_Å": 2.72, "between_those_O_Å": 3.33, "nearest_O's_metals": "Sn at 2.14 Å (6 O), In at 2.21 Å (5 O), In at 2.61 Å (6 O)", "Bader_charge_e": 0.52}], "trapped_electrons": {"of_the_highest_filled_level": "Sn with 4 O has 20% (and gains 0.82 e)"}, "has_settled_at_another_O_site": {"its_metals_(and_how_many_O_each_has)": "In at 2.06 Å (5 O), In at 2.14 Å (6 O), In at 2.16 Å (6 O), In at 2.37 Å (7 O)", "Bader_charge_e": -1.26, "electron's_potential_energy_over_the_mean_at_O_eV": 0.15}, "from_the_chosen_site_Å": 3.45, "film's_change": {"furthest_move": "O by 2.53 Å", "move_over_0.5_Å": "5 O, 1 Sn and 2 In", "bonds_broken": "9 In–O and 2 Sn–O", "bonds_made": "12 In–O and 1 Sn–O"}, "atoms_within_3.5_Å_xyz": "H 0.00 0.00 0.00; O 0.59 0.33 0.70; Sn -1.54 -0.18 -2.06; Sn 2.61 -0.09 0.15; In -0.26 2.25 1.39; O -2.36 1.24 -0.55; O 1.99 -1.91 -0.33; In 0.06 -2.81 -0.40; O 2.43 0.73 -1.76; O -1.24 -0.02 2.88; O 0.41 3.13 -0.43; O -2.59 -1.84 0.76; O -0.77 -2.22 -2.32; In 0.81 -0.47 3.18; O -0.01 -2.88 1.66", "H's_wavenumbers_cm⁻¹": [3444, 931, 563], "trapped_electrons'_Kohn–Sham_level_eV": {"r²SCAN": -0.18, "HSE06": -0.53, "DD-PBE0": -1.1, "HISS": -0.85, "HSE06, relaxed": -0.76}, "formation_energy_eV": {"r²SCAN": 1.33, "HSE06": 1.23, "DD-PBE0": 1.52, "HISS": 2.02, "HSE06, relaxed": 1.26}, "of_which_the_images'_correction_in_r²SCAN_eV": 0.11, "formation_energy_at_the_chosen_site,_before_it_settles_eV": {"r²SCAN": 3.1, "HSE06": 3.02, "DD-PBE0": 3.3, "HISS": 3.59, "HSE06, relaxed": 3.05}, "to_add_for_a_free_energy_eV": {"note": "Those two gases can't be in equilibrium together. In H₂, water sets a far lower potential for O, which wasn't calculated."}}, {"charge": "0", "starting_structures": "6, of which 6 gave electrons to the conduction band", "no_form": "r²SCAN found none here, and the hybrids weren't tried."}, {"charge": "−1", "starting_structures": "74, of which 47 gave electrons to the conduction band, 2 trapped their charge elsewhere in the film and 1 went to another place or bonding", "hydrogen_is": "H on metal", "hydrogen": [{"nearest_O_Å": 2.574, "its_metals": "In at 1.90 Å (5 O), In at 2.01 Å (5 O)", "Bader_charge_e": -0.46}], "trapped_electrons": {"of_the_highest_filled_level": "Sn with 3 O has 31% (and gains 1.12 e)"}, "from_the_chosen_site_Å": 1.77, "film's_change": {"furthest_move": "Sn by 0.92 Å", "move_over_0.5_Å": "1 Sn, 4 O and 1 In", "bonds_broken": "6 In–O and 2 Sn–O", "bonds_made": "4 In–O"}, "atoms_within_3.5_Å_xyz": "H 0.00 0.00 0.00; In 1.55 -0.45 1.00; In -1.89 0.08 -0.69; O -1.73 -1.90 0.15; O -0.24 2.55 0.32; O 2.40 0.84 -0.81; O -0.88 0.92 -2.46; O 1.07 -2.55 0.19; O 1.66 1.54 1.86; In -0.41 -2.56 -1.46; Sn -1.37 -1.51 2.17; In 1.23 0.70 -2.64; O 1.27 -1.47 -2.41; In -0.31 2.21 2.40; In 1.86 2.74 -0.06; O -2.02 -1.42 -2.37; In -1.05 2.92 -1.59; O -2.79 1.98 -0.71", "H's_wavenumbers_cm⁻¹": [1283, 856, 601], "trapped_electrons'_Kohn–Sham_level_eV": {"r²SCAN": -0.31, "HSE06": -0.89, "DD-PBE0": -1.5, "HISS": -1.5, "HSE06, relaxed": -0.9}, "formation_energy_eV": {"r²SCAN": 4.6, "HSE06": 4.26, "DD-PBE0": 3.99, "HISS": 4.19, "HSE06, relaxed": 4.2}, "of_which_the_images'_correction_in_r²SCAN_eV": 0.07, "to_add_for_a_free_energy_eV": {"note": "Those two gases can't be in equilibrium together. In H₂, water sets a far lower potential for O, which wasn't calculated."}}], "level_(+1/−1)_from_the_conduction_edge_eV": {"r²SCAN": 1.63, "HSE06": 1.52, "DD-PBE0": 1.23, "HISS": 1.08, "HSE06, relaxed": 1.47}, "stable_charge_at_the_conduction_edge,_before_any_hop": {"r²SCAN": "+1", "HSE06": "+1", "DD-PBE0": "+1", "HISS": "+1", "HSE06, relaxed": "+1"}, "those_methods_agree_on_it": true, "formation_energy_of_this_site's_vacancy_with_no_H,_before_any_settling_elsewhere,_by_charge_eV": {"+2": {"r²SCAN": 3.28, "HSE06": 3.29, "DD-PBE0": 3.85, "HISS": 4.38}, "0": {"r²SCAN": 3.31, "HSE06": 3.14, "DD-PBE0": 3.13, "HISS": 3.58, "HSE06, relaxed": 3.13}}, "energy_of_filling_it_from_H₂,_for_each_H,_with_electrons_at_the_conduction_edge_eV": {"from charge 0 to +1": {"r²SCAN": -0.21, "HSE06": -0.11, "DD-PBE0": 0.17, "HISS": 0.01, "HSE06, relaxed": -0.08}, "from charge +2 to +1": {"r²SCAN": -0.18, "HSE06": -0.27, "DD-PBE0": -0.55, "HISS": -0.79}}, "repeats": [{"method": "Exact exchange with RPA correlation in our DFT code, on r²SCAN's orbitals, with a screening cutoff of 200 eV and at the same k-point and structures. The program warns of so coarse a mesh, but in one InGaZnO₄ cell a 2×2×2 one moved a level and two barriers by under 0.01 eV (about 1% of a barrier). The gap and the edge are G₀W₀'s, on r²SCAN, with a 2×2×2 mesh and a screening cutoff of 100 eV, and the images' correction is r²SCAN's.", "cell's_gap_eV": 1.93, "level_(+1/−1)_from_the_conduction_edge_eV": 1.07}], "notes": ["At charge +1, in r²SCAN, the highest filled level lies over the conduction edge or within 0.3 eV of it, so in a larger cell the band may take its electrons.", "At charge +1, it settled outside the places or the bonding that were searched, and the values are for where it went.", "At charge +1, the film doesn't go back once the defect is undone, but in r²SCAN stays 0.36 eV over where it began.", "At charge −1, the film doesn't go back once the defect is undone, but in r²SCAN stays 0.36 eV over where it began."], "note_on_the_runs": "A run of rough relaxations has up to four, with the time of all and the steps of the longest.", "run_times": ["rough r²SCAN relaxations of a search, in our DFT code, 56 runs (153 atoms): 67 to 2,536 s each on 4 vCPUs (AMD EPYC, Intel Xeon).", "relaxations with a learned potential, and not DFT, 2 runs (153 atoms): 5 to 7 s each on one shared H100.", "r²SCAN relaxation and single point, in our DFT code, 6 runs (153 atoms): 140 to 698 s each on 8 vCPUs (AMD EPYC, Intel Xeon).", "single points in HSE06, DD-PBE0, HISS, with the search for lower states, in our DFT code, 4 runs (153 atoms): 37 to 67 s each on one H100.", "HSE06 relaxation and single point, in our DFT code, 4 runs (153 atoms): 20 to 30 s each on one H100.", "r²SCAN force constants by finite differences, in our DFT code, 3 runs (153 atoms): 140 to 1,278 s each on 8 vCPUs (AMD EPYC, Intel Xeon).", "the molecule O₂ in each method, in our DFT code (2 atoms): 290 s on 8 vCPUs (AMD EPYC).", "the molecule H₂ in each method, in our DFT code (2 atoms): 97 s on 8 vCPUs (AMD EPYC).", "single point with r²SCAN, then GW, in our DFT code (153 atoms): 41 s on one H100.", "single point with r²SCAN, then the RPA, in our DFT code, 2 runs (153 atoms): 81 to 86 s each on one H100.", "single points in r²SCAN, HSE06, DD-PBE0, HISS, with the search for lower states, in our DFT code (153 atoms): 100 s on one H100.", "single points in HSE06, with the search for lower states, in our DFT code (153 atoms): 40 s on one H100."]}